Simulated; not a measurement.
{"formula": "CeRhAs", "space_group": "Pnma", "property": "relaxed structure and ground state", "method": {"name": "revPBE", "program": "dft", "in_general": "The crystal is relaxed with density functional theory in a plane-wave PAW code, using revPBE, a GGA functional, with spin. DFT starts from a learned potential's guess (PET-MAD or PET-OMat) where that lies near the starting structure, and from the starting structure too where the guess goes far. A few collinear magnetic orders are tried wherever a moment survives, and the relaxation keeps the starting symmetry unless such an order lowers it. All this is at 0 K, for perfectly ordered crystals, without zero-point energy, spin–orbit coupling, a Hubbard U or long-range dispersion forces."}, "notes": ["Ce's 4f electrons are in the valence. Functionals often place such levels poorly, and we haven't tested revPBE on them."], "values": {"volume_Å3_per_atom": 20.65, "density_g_per_cm3": 8.52, "formation_energy_eV_per_atom": -1.114, "band_gap_eV": 0.0, "magnetic_order": "none"}, "structure": {"cell": {"a": 7.669, "b": 4.425, "c": 7.302}, "sites": [["Ce", "4c", -0.0088, 0.25, 0.2304], ["Rh", "4c", 0.252, 0.25, 0.5655], ["As", "4c", 0.28, 0.25, 0.9087]], "relaxed_in": "revPBE", "starting_structure": "a measured one from the Crystallography Open Database", "before_relaxation": {"space_group": "Pnma", "cell": {"a": 7.535, "b": 4.308, "c": 7.365}, "sites": [["Ce", "4c", 0.0018, 0.25, 0.2278], ["Rh", "4c", 0.2212, 0.25, 0.5758], ["As", "4c", 0.2639, 0.25, 0.9125]]}}, "measured": ["Measured at an unlisted temperature: a = 7.535 Å, b = 4.308 Å and c = 7.365 Å (Journal of Alloys and Compounds 313, 5, 2000; COD 1521878). The relaxed volume is 3.6% larger. In the measured cell, the relaxed fractional coordinates put every atom within 0.25 Å of its measured place. One As atom's nearest Ce in the measured crystal lies at 3.05 Å, and in the relaxed one those two lie 3.23 Å apart. One Rh atom's 2 nearest Ce in the measured crystal lie at a mean of 3.06 Å, and in the relaxed one the same atoms lie at a mean of 3.00 Å. Either the calculation or the measurement may be at fault, since published coordinates are often much less sure than the cell."], "notes_on_the_results": {"notes": ["Relaxed CeRhAs: space group Pnma, 12 atoms in the primitive cell, 20.65 Å³ per atom, 8.52 g/cm³", "Neighbours: Ce has 6 Rh at 2.83 to 3.26 Å, 6 As at 3.09 to 3.23 Å and 2 Ce at 3.85 Å. Rh has 3 As (2 at 2.50 and 1 at 2.52 Å) and 6 Ce at 2.83 to 3.26 Å. As has 3 Rh (2 at 2.50 and 1 at 2.52 Å) and 6 Ce at 3.09 to 3.23 Å.", "DFT ends in this structure both from the starting structure and from a learned potential's guess.", "Formation energy: −1.114 eV per atom, from fcc Ce (space group Fm-3m), fcc Rh (space group Fm-3m) and grey As (space group R-3m).", "Magnetism: no moments. No lower state came from starting with parallel or opposed spins.", "Band gap (revPBE): none, or under 0.05 eV, as the valence and conduction bands touch or nearly do. The density of states at the Fermi level, averaged over about 0.1 eV, is 0.36 per eV per atom."]}, "run_times": {"this_calculation": ["revPBE single point, 10 runs (12 atoms): from 19 s (128 k-points, light settings) to 7.6 min (128 k-points, spin-polarised, light settings) on 4 vCPUs, summing to 34 min.", "revPBE single point, 2 runs (24 atoms, 64 k-points, spin-polarised, light settings): 56 to 63 s each on 16 vCPUs (AMD EPYC).", "revPBE relaxation (12 atoms, 160 k-points, 9 steps): 40 s on 16 vCPUs (AMD EPYC).", "revPBE relaxation (12 atoms, 60 k-points, 9 steps): 57 s on 4 vCPUs (AMD EPYC).", "revPBE single point with band energies (12 atoms, 180 k-points, bands at 186 k-points): 44 s on 16 vCPUs (Intel Xeon).", "Together these used 3.2 vCPU-hours."]}}